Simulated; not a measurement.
{"formula": "Na3Cr(PO4)2", "space_group": "C2/m", "property": "effective masses", "method": {"name": "r²SCAN+U without spin–orbit coupling or phonons, as the bare bands' conductivity masses, averaged over each edge's carriers at 300 K", "program": "The DFT code and BoltzTraP2 26.3.1"}, "notes": ["A carrier's mass is the harmonic mean over directions.", "The distance to the next band is the least at one k-point, among the states within 0.1 eV of the edge.", "The masses are averaged over magnetic domains.", "The moments are held in their order, which a real crystal may have lost at 300 K. Another order, even of nearly the same energy, can halve or double a heavy mass.", "Values are capped at 50 mₑ. A heavier mass is only rough, and the interpolation's noise can make it far too light.", "These masses can depend strongly on the U, and with the same U two codes differed by a quarter in one of our tests. Real carriers in such a crystal may hop as small polarons, which are left out.", "The remaining notes are on the crystal's structure and ground state.", "In our tests on oxides, the gap in r²SCAN with a U missed measured ones by 0.5 eV on average, and was about as often too wide as too narrow.", "r²SCAN+U can choose the wrong magnetic order, or give one to a crystal that really has none."], "caution": "Some of these results are doubtful; see the notes after them.", "structure": {"cell": {"a": 8.423, "b": 5.304, "c": 6.969, "beta": 90.79}, "sites": [["Na", "2a", 0, 0, 0], ["Na", "4i", 0.3064, 0, 0.7751], ["Cr", "2c", 0, 0, 0.5], ["P", "4i", 0.3467, 0, 0.2841], ["O", "4i", 0.2301, 0, 0.451], ["O", "4i", 0.2607, 0, 0.093], ["O", "8j", 0.0436, 0.2624, 0.7032]], "relaxed_in": "r²SCAN+U (U = 1 eV on Cr)", "starting_structure": "a calculated one, made by putting other elements into a structure from the Materials Project or the Crystallography Open Database and relaxing it with the learned potential PET-OMat"}, "values": {"electron_mass_mₑ": 24, "electron_masses_by_direction_mₑ": {"along b": 9.4, "at 15° from the normal to the ab plane": "over 50", "at 15° from a": "over 50"}, "electron_density_of_states_mass_mₑ": 20, "effective_density_of_conduction_states_at_300_K_per_cm3": 2.2e+21, "distance_to_the_next_conduction_band_of_its_spin_eV": 0.11, "hole_mass_mₑ": 6.2, "hole_masses_by_direction_mₑ": {"along a": 3.0, "along b": 6.8, "along c": "over 50"}, "hole_density_of_states_mass_mₑ": 7.5, "effective_density_of_valence_states_at_300_K_per_cm3": 5.1e+20, "distance_to_the_next_valence_band_of_its_spin_eV": 0.17}, "ground_state": {"method": "r²SCAN+U", "program": "dft", "energy_above_hull_meV_per_atom": 0, "magnetic_order": "antiferromagnetic"}, "notes_on_the_results": {"notes": ["Electrons: 9.37 mₑ along b, 73 at 15° from the normal to the ab plane and 310 at 15° from a, with a harmonic mean of 24.3. Their density-of-states mass, with all bands and valleys, is 19.5 mₑ. At the edge's own wavevector, the next band of its spin lies 0.16 eV higher. Among the states within 0.1 eV of the edge, that vertical distance falls to about 0.11 eV.", "Holes: 3.04 mₑ along a, 6.76 along b and 230 along c, with a harmonic mean of 6.23. Their density-of-states mass, with all bands and valleys, is 7.45 mₑ. At the edge's own wavevector, the next band of its spin lies 0.28 eV lower. Among the states within 0.1 eV of the edge, that vertical distance falls to about 0.17 eV.", "The magnetic cell is twice as large as the crystal's primitive cell. That folds the bands, so the next band can be the same one, brought from another wavevector."], "on_the_method": {"known_error": "We have no test on magnets or on bands as narrow as its electrons' and holes', whose masses depend strongly on the functional and the U, and whose real carriers often hop as small polarons."}}, "run_times": {"this_property": ["r²SCAN+U single point with band energies, 5 runs (28 atoms, 144 k-points, spin-polarised): from 36 s (bands at 1 k-point) to 98 s (bands at 320 k-points) on 16 vCPUs, summing to 5.2 min.", "BoltzTraP2, band interpolation and Boltzmann transport (28 atoms, 10 bands, 362 irreducible k-points): 8 s on 4 vCPUs (AMD EPYC).", "Together these used 83 vCPU-minutes."]}}